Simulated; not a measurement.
{"material": "Hf₂Ga on c-BN(001)", "family": "contacts to nitride semiconductors", "design": {"semiconductor": "c-BN", "face": "(001)", "contact": "Hf2Ga"}, "name": "Hf₂Ga on c-BN(001)", "semiconductor": "c-BN", "semiconductor_face": "(001)", "contact": "Hf2Ga", "contact_structure": "relaxed from COD 1524524", "contact_space_group": "I4/mcm", "spin": "none, so any magnetic order is left out", "terminating_element": null, "segregated_element": null, "method": "Periodic cells of alternating semiconductor and contact, each with two interfaces and its own orientation of the contact, which takes the strain. The learned potential PET-MAD chose each cell's endings and arrangement. Our DFT code then relaxed all but the semiconductor's middle in r²SCAN (PAW, 480 eV). A barrier joins r²SCAN's Fermi level to the bulk's HSE06 band edges through the electrostatic potential in that middle, with spin–orbit coupling in the valence edge. It and the interface energy are means of the cell's two interfaces. The interface energy is against the bulk semiconductor and the strained contact, whose strain energy is the learned potential's, at the chemical potentials given, which are in the middle of any range that is left free, and against the pure element for any added atoms. That with no reservoir has each cell at the potentials that favour it least, of those that the two crystals allow. A relaxation has settled once its forces are under 0.12 eV/Å and the next step promises under 0.03 eV, or once they are under 0.35 eV/Å and two steps have gained under 0.03 eV.", "check_against_measurements": {"summary": "This method failed its comparison with measurements on such contacts. Against published electron barriers of 13 contacts on GaN and AlN, it was 1.16 eV off (root mean square), though studies of n-type and p-type layers differ by more than that among themselves. Within one study, the difference between two contacts was 1.00 eV off, which is worse than the 0.42 eV of predicting none. AlGaN₂, BN, most compounds and interface energies are unchecked. That comparison came before the search was made to favour stoichiometric faces, and a rerun of most of its cases was still worse than predicting none. The calculated gaps of GaN and AlN are 3.15 and 5.61 eV, against a measured 3.43 (Liu et al., MRS Proceedings) and 6.02 (Physical Review B 82, 075208, 2010). So these values are this method's, and aren't known to be a real contact's.", "properties": {}}, "notes": ["every interface is clean and at 0 K; the search lets the outer 3 to 4 Å of each crystal mix, which for a reactive metal can take up most or all of the contact, as that may be only 11 Å thick", "the search is short and can miss the lowest arrangement, and the barriers have no image lowering or band bending", "the k-mesh is shifted to leave out the zone's centre, so states at a band's very edge aren't sampled; a negative barrier means that the Fermi level lies in the band, and its size is rough", "VASP supplied the band edges' small steps from the k-mesh to the true extrema, and the spin–orbit shift", "in choosing the cells, any more or less N than a stoichiometric face has was priced at whichever end of the semiconductor's range of chemical potentials favours it least"], "electron_barrier_eV": 3.0, "hole_barrier_eV": 2.79, "hse06_band_gap_eV": 5.78, "interface_energy_J_per_m2": 3.02, "interface_energy_with_no_reservoir_J_per_m2": 3.26, "values_are": "means over the cells", "cells_without_a_result": 0, "barrier_standard_error_eV": 0.21, "barrier_standard_error_is": "from the difference between a cell's two interfaces", "chemical_potentials_against_the_elements_eV": {"B": -1.32, "N": -1.32, "Hf": -0.35, "Ga": -0.7}, "cells": [{"contact_face": "(310)", "contact_strains_percent": [-3.0, -3.2], "area_angstrom2": 52.2, "formula": "B73Ga12Hf24N73", "electron_barrier_eV": 2.98, "hole_barrier_eV": 2.8, "interface_energy_J_per_m2": 3.18, "rough_electron_barriers_at_the_semiconductors_upper_and_lower_faces_from_the_field_in_its_middle_eV": [3.27, 2.68], "k_mesh": [6, 4, 1], "largest_force_eV_per_angstrom": 0.309, "relaxation_settled": true, "thickest_mixed_layer_angstrom": 0.0, "contact_atoms": 36, "contact_atoms_over_3.6_angstrom_from_the_semiconductors": 23, "structure_from_the_learned_potential": {"lattice_angstrom": [[-5.11, 0.0, 0.0], [-2.555, -10.22, 0.0], [-1.381, -2.249, 29.931]], "species": ["Hf", "Hf", "Ga", "Ga", "Hf", "Hf", "Hf", "Ga", "Hf", "Ga", "Hf", "Hf", "N", "N", "B", "N", "N", "N", "B", "B", "B", "B", "B", "B", "B", "B", "N", "N", "N", "N", "N", "N", "N", "N", "B", "B", "B", "B", "B", "B", "B", "B", "N", "N", "N", "N", "N", "N", "N", "N", "B", "B", "B", "B", "B", "B", "B", "B", "N", "N", "N", "N", "N", "N", "N", "N", "B", "B", "B", "B", "B", "B", "B", "B", "N", "N", "N", "N", "N", "N", "N", "N", "B", "B", "B", "B", "B", "B", "B", "B", "N", "N", "N", "N", "N", "N", "N", "N", "B", "B", "B", "B", "B", "B", "B", "B", "N", "N", "N", "N", "N", "N", "N", "N", "B", "B", "B", "B", "B", "B", "B", "B", "N", "N", "N", "N", "N", "N", "N", "N", "B", "B", "B", "B", "B", "B", "B", "B", "N", "N", "N", "N", "N", "N", "N", "N", "B", "B", "B", "B", "B", "B", "B", "B", "N", "N", "N", "N", "Hf", "Hf", "Ga", "Ga", "Hf", "Hf", "Hf", "Hf", "Ga", "Ga", "Hf", "Hf", "Hf", "Hf", "Ga", "Ga", "Hf", "Hf", "Hf", "Hf", "Ga", "Ga", "Hf", "Hf"], "cartesian_positions_angstrom": [[-2.429, -8.932, -12.239], [-5.001, -2.086, -12.112], [-1.193, -4.581, -11.788], [-3.735, -4.611, -11.768], [-5.039, -7.074, -11.628], [-2.424, -0.196, -11.582], [-2.518, -2.671, -10.125], [-3.733, -8.675, -9.762], [-2.398, -6.124, -9.756], [-6.264, -8.689, -9.618], [-5.099, -0.976, -9.383], [-5.067, -4.179, -9.361], [-1.232, -2.531, -8.281], [-3.845, -2.614, -8.271], [-3.902, -7.14, -8.219], [-6.342, -10.052, -8.118], [-3.85, -5.541, -8.088], [-6.394, -5.32, -8.093], [-2.546, -2.569, -7.396], [-5.097, -2.569, -7.333], [-2.539, -5.192, -7.229], [-5.159, -5.262, -7.192], [-7.554, -10.136, -7.207], [-5.278, -10.18, -7.159], [-2.792, -7.597, -7.05], [-4.896, -7.63, -7.021], [-2.536, -1.271, -6.407], [-2.557, -3.848, -6.404], [-5.107, -3.866, -6.374], [-5.1, -1.26, -6.378], [-2.567, -8.9, -6.329], [-5.093, -8.93, -6.314], [-2.539, -6.392, -6.213], [-5.15, -6.412, -6.2], [-1.269, -1.276, -5.46], [-3.826, -3.839, -5.46], [-1.28, -3.836, -5.455], [-3.829, -1.285, -5.442], [-6.394, -8.926, -5.378], [-3.826, -8.946, -5.372], [-3.831, -6.379, -5.324], [-6.399, -6.395, -5.322], [-1.28, -2.553, -4.561], [-3.828, -2.559, -4.557], [-6.391, -10.23, -4.538], [-1.276, -0.011, -4.533], [-3.831, -5.091, -4.506], [-3.834, -7.674, -4.475], [-1.284, -5.089, -4.501], [-6.387, -7.678, -4.47], [-5.114, -10.218, -3.62], [-5.112, -7.671, -3.568], [-5.11, -5.098, -3.6], [-2.555, -10.219, -3.617], [-2.551, -7.671, -3.57], [-2.555, -5.103, -3.596], [-2.553, -2.555, -3.634], [-5.111, -2.559, -3.638], [-5.11, -8.942, -2.71], [-5.11, -6.387, -2.71], [-5.11, -3.832, -2.71], [-2.555, -8.942, -2.71], [-2.555, -6.387, -2.71], [-2.555, -3.832, -2.71], [-2.555, -1.278, -2.71], [-5.11, -1.278, -2.71], [-1.278, -1.278, -1.807], [-3.832, -8.942, -1.807], [-3.832, -6.387, -1.807], [-3.832, -1.278, -1.807], [-6.387, -8.942, -1.807], [-6.387, -6.387, -1.807], [-1.278, -3.832, -1.807], [-3.832, -3.832, -1.807], [-1.278, 0.0, -0.903], [-3.832, -7.665, -0.903], [-3.832, -5.11, -0.903], [-3.832, 0.0, -0.903], [-6.387, -7.665, -0.903], [-6.387, -5.11, -0.903], [-1.278, -2.555, -0.903], [-3.832, -2.555, -0.903], [-5.11, -2.555, 0.0], [0.0, 0.0, 0.0], [-2.555, -7.665, 0.0], [-2.555, -2.555, 0.0], [-2.555, 0.0, 0.0], [-5.11, -7.665, 0.0], [-5.11, -5.11, 0.0], [-2.555, -5.11, 0.0], [-5.11, -1.278, 0.903], [-2.555, -8.942, 0.903], [-2.555, -6.387, 0.903], [-2.555, -1.278, 0.903], [-5.11, -8.942, 0.903], [-5.11, -6.387, 0.903], [-5.11, -3.832, 0.903], [-2.555, -3.832, 0.903], [-3.832, -3.832, 1.807], [-3.832, -1.278, 1.807], [-6.387, -8.942, 1.807], [-1.278, -3.832, 1.807], [-1.278, -1.278, 1.807], [-3.832, -8.942, 1.807], [-3.832, -6.387, 1.807], [-6.387, -6.387, 1.807], [-3.832, -2.555, 2.71], [-3.832, 0.0, 2.71], [-6.387, -7.665, 2.71], [-1.278, -2.555, 2.71], [-1.278, 0.0, 2.71], [-3.832, -7.665, 2.71], [-3.832, -5.11, 2.71], [-6.387, -5.11, 2.71], [-2.556, -5.111, 3.6], [-2.552, -2.546, 3.63], [-2.556, -0.007, 3.611], [-5.107, -5.11, 3.595], [-5.111, -2.55, 3.63], [0.002, -0.005, 3.612], [-2.556, -7.664, 3.575], [-5.108, -7.663, 3.58], [-2.563, -6.395, 4.465], [-5.107, -6.388, 4.465], [-5.107, -8.948, 4.474], [-2.559, -8.943, 4.473], [-5.116, -3.833, 4.542], [-2.559, -3.828, 4.542], [-5.115, -1.268, 4.584], [-2.553, -1.267, 4.588], [-6.39, -6.396, 5.328], [-6.388, -8.921, 5.332], [-3.834, -6.41, 5.343], [-3.832, -8.928, 5.352], [-1.281, -3.867, 5.418], [-3.837, -3.87, 5.413], [-3.834, -1.251, 5.496], [-1.276, -1.24, 5.512], [-6.386, -7.65, 6.181], [-3.83, -7.679, 6.223], [-6.391, -5.176, 6.272], [-3.836, -5.189, 6.283], [-6.386, -10.133, 6.362], [-3.835, -2.561, 6.405], [-3.832, -10.115, 6.417], [-1.279, -2.54, 6.426], [-5.11, -7.745, 7.085], [-2.55, -7.746, 7.085], [-2.581, -5.247, 7.187], [-5.088, -5.25, 7.187], [-2.527, -9.752, 7.218], [-5.137, -9.752, 7.219], [-2.549, -2.803, 7.244], [-5.12, -2.801, 7.253], [-2.567, -3.995, 8.085], [-5.102, -4.001, 8.085], [-5.125, -6.59, 8.125], [-2.544, -6.589, 8.123], [-6.386, -8.367, 9.042], [-6.39, -5.19, 9.254], [-5.103, -0.743, 9.254], [-2.561, -0.738, 9.268], [-3.836, -3.266, 9.612], [-3.837, -6.697, 9.907], [-3.831, -9.218, 11.206], [-1.278, -2.258, 11.34], [-2.562, -4.802, 11.623], [-5.098, -4.804, 11.623], [-6.389, -7.318, 11.873], [-3.831, -0.462, 11.879], [-3.832, -2.968, 13.347], [-3.833, -6.427, 13.56], [-5.11, -8.904, 13.754], [-2.553, -8.905, 13.755], [-1.276, -1.134, 13.965], [-1.275, -4.582, 14.159], [-6.393, -7.104, 15.571], [-3.828, -0.282, 15.673], [-5.108, -2.753, 15.871], [-2.546, -2.755, 15.872], [-3.844, -5.233, 16.181], [-3.832, -8.644, 16.324]]}, "structure_relaxed_in_r2scan": {"lattice_angstrom": [[-5.11, 0.0, 0.0], [-2.555, -10.22, 0.0], [-1.386, -2.355, 29.908]], "species": ["Hf", "Hf", "Ga", "Ga", "Hf", "Hf", "Hf", "Ga", "Hf", "Ga", "Hf", "Hf", "N", "N", "B", "N", "N", "N", "B", "B", "B", "B", "B", "B", "B", "B", "N", "N", "N", "N", "N", "N", "N", "N", "B", "B", "B", "B", "B", "B", "B", "B", "N", "N", "N", "N", "N", "N", "N", "N", "B", "B", "B", "B", "B", "B", "B", "B", "N", "N", "N", "N", "N", "N", "N", "N", "B", "B", "B", "B", "B", "B", "B", "B", "N", "N", "N", "N", "N", "N", "N", "N", "B", "B", "B", "B", "B", "B", "B", "B", "N", "N", "N", "N", "N", "N", "N", "N", "B", "B", "B", "B", "B", "B", "B", "B", "N", "N", "N", "N", "N", "N", "N", "N", "B", "B", "B", "B", "B", "B", "B", "B", "N", "N", "N", "N", "N", "N", "N", "N", "B", "B", "B", "B", "B", "B", "B", "B", "N", "N", "N", "N", "N", "N", "N", "N", "B", "B", "B", "B", "B", "B", "B", "B", "N", "N", "N", "N", "Hf", "Hf", "Ga", "Ga", "Hf", "Hf", "Hf", "Hf", "Ga", "Ga", "Hf", "Hf", "Hf", "Hf", "Ga", "Ga", "Hf", "Hf", "Hf", "Hf", "Ga", "Ga", "Hf", "Hf"], "cartesian_positions_angstrom": [[-2.424, -8.904, -12.208], [-4.977, -2.067, -12.099], [-1.189, -4.561, -11.803], [-3.731, -4.587, -11.789], [-5.032, -7.046, -11.602], [-2.397, -0.168, -11.589], [-2.517, -2.654, -10.092], [-3.726, -8.652, -9.773], [-2.408, -6.095, -9.752], [-6.257, -8.664, -9.552], [-5.117, -0.955, -9.378], [-5.062, -4.148, -9.367], [-1.231, -2.499, -8.252], [-3.839, -2.602, -8.252], [-3.905, -7.132, -8.249], [-6.331, -10.063, -8.132], [-3.849, -5.512, -8.091], [-6.395, -5.282, -8.115], [-2.543, -2.562, -7.374], [-5.095, -2.559, -7.308], [-2.54, -5.183, -7.235], [-5.16, -5.26, -7.2], [-7.586, -10.14, -7.22], [-5.228, -10.183, -7.191], [-2.752, -7.604, -7.086], [-4.931, -7.634, -7.065], [-2.543, -1.261, -6.397], [-2.568, -3.846, -6.392], [-5.115, -3.87, -6.372], [-5.087, -1.259, -6.361], [-2.559, -8.901, -6.326], [-5.095, -8.928, -6.317], [-2.548, -6.394, -6.226], [-5.146, -6.412, -6.204], [-1.268, -1.276, -5.471], [-3.835, -3.834, -5.468], [-1.287, -3.84, -5.467], [-3.826, -1.28, -5.451], [-6.392, -8.927, -5.397], [-3.83, -8.948, -5.391], [-3.836, -6.376, -5.34], [-6.404, -6.397, -5.344], [-1.279, -2.553, -4.557], [-3.828, -2.554, -4.548], [-6.383, -10.22, -4.529], [-1.277, -0.008, -4.524], [-3.836, -5.091, -4.5], [-3.831, -7.674, -4.481], [-1.285, -5.097, -4.501], [-6.394, -7.679, -4.476], [-5.11, -10.224, -3.618], [-5.11, -7.67, -3.586], [-5.116, -5.097, -3.604], [-2.554, -10.226, -3.62], [-2.559, -7.672, -3.581], [-2.556, -5.097, -3.602], [-2.553, -2.557, -3.638], [-5.111, -2.557, -3.64], [-5.11, -8.942, -2.71], [-5.11, -6.387, -2.71], [-5.11, -3.832, -2.71], [-2.555, -8.942, -2.71], [-2.555, -6.387, -2.71], [-2.555, -3.832, -2.71], [-2.555, -1.278, -2.71], [-5.11, -1.278, -2.71], [-1.278, -1.278, -1.807], [-3.832, -8.942, -1.807], [-3.832, -6.387, -1.807], [-3.832, -1.278, -1.807], [-6.387, -8.942, -1.807], [-6.387, -6.387, -1.807], [-1.278, -3.832, -1.807], [-3.832, -3.832, -1.807], [-1.278, 0.0, -0.903], [-3.832, -7.665, -0.903], [-3.832, -5.11, -0.903], [-3.832, 0.0, -0.903], [-6.387, -7.665, -0.903], [-6.387, -5.11, -0.903], [-1.278, -2.555, -0.903], [-3.832, -2.555, -0.903], [-5.11, -2.555, 0.0], [0.0, 0.0, 0.0], [-2.555, -7.665, 0.0], [-2.555, -2.555, 0.0], [-2.555, 0.0, 0.0], [-5.11, -7.665, 0.0], [-5.11, -5.11, 0.0], [-2.555, -5.11, 0.0], [-5.11, -1.278, 0.903], [-2.555, -8.942, 0.903], [-2.555, -6.387, 0.903], [-2.555, -1.278, 0.903], [-5.11, -8.942, 0.903], [-5.11, -6.387, 0.903], [-5.11, -3.832, 0.903], [-2.555, -3.832, 0.903], [-3.832, -3.832, 1.807], [-3.832, -1.278, 1.807], [-6.387, -8.942, 1.807], [-1.278, -3.832, 1.807], [-1.278, -1.278, 1.807], [-3.832, -8.942, 1.807], [-3.832, -6.387, 1.807], [-6.387, -6.387, 1.807], [-3.832, -2.555, 2.71], [-3.832, 0.0, 2.71], [-6.387, -7.665, 2.71], [-1.278, -2.555, 2.71], [-1.278, 0.0, 2.71], [-3.832, -7.665, 2.71], [-3.832, -5.11, 2.71], [-6.387, -5.11, 2.71], [-2.555, -5.106, 3.603], [-2.552, -2.54, 3.638], [-2.555, -0.012, 3.626], [-5.11, -5.111, 3.602], [-5.113, -2.544, 3.637], [-0.0, -0.0, 3.624], [-2.557, -7.664, 3.59], [-5.108, -7.672, 3.59], [-2.563, -6.384, 4.469], [-5.111, -6.391, 4.466], [-5.106, -8.951, 4.477], [-2.554, -8.942, 4.479], [-5.117, -3.828, 4.537], [-2.556, -3.824, 4.54], [-5.113, -1.267, 4.572], [-2.549, -1.272, 4.586], [-6.391, -6.389, 5.354], [-6.384, -8.922, 5.356], [-3.838, -6.412, 5.363], [-3.832, -8.936, 5.366], [-1.28, -3.85, 5.451], [-3.837, -3.846, 5.446], [-3.836, -1.254, 5.51], [-1.271, -1.242, 5.533], [-6.389, -7.654, 6.201], [-3.833, -7.684, 6.231], [-6.389, -5.164, 6.289], [-3.832, -5.183, 6.289], [-6.385, -10.132, 6.365], [-3.828, -2.557, 6.429], [-3.831, -10.115, 6.401], [-1.276, -2.536, 6.45], [-5.108, -7.751, 7.096], [-2.559, -7.751, 7.097], [-2.589, -5.237, 7.196], [-5.078, -5.238, 7.194], [-2.536, -9.802, 7.238], [-5.124, -9.801, 7.239], [-2.54, -2.728, 7.313], [-5.118, -2.728, 7.313], [-2.552, -3.995, 8.096], [-5.112, -3.996, 8.095], [-5.108, -6.582, 8.113], [-2.558, -6.583, 8.115], [-6.388, -8.447, 9.056], [-6.388, -5.229, 9.24], [-5.118, -0.853, 9.111], [-2.545, -0.85, 9.116], [-3.834, -3.31, 9.59], [-3.834, -6.713, 9.847], [-3.828, -9.306, 11.195], [-1.279, -2.328, 11.329], [-2.556, -4.851, 11.637], [-5.104, -4.851, 11.636], [-6.388, -7.381, 11.864], [-3.831, -0.52, 11.859], [-3.826, -3.025, 13.343], [-3.83, -6.485, 13.54], [-5.105, -8.971, 13.755], [-2.555, -8.973, 13.749], [-1.269, -1.2, 13.969], [-1.273, -4.641, 14.16], [-6.389, -7.176, 15.544], [-3.833, -0.356, 15.684], [-5.107, -2.815, 15.868], [-2.54, -2.818, 15.86], [-3.838, -5.29, 16.174], [-3.832, -8.72, 16.318]]}}, {"contact_face": "(211)", "contact_strains_percent": [6.5, -5.1], "area_angstrom2": 45.7, "formula": "B71Ga8Hf20N72", "electron_barrier_eV": 3.01, "hole_barrier_eV": 2.77, "interface_energy_J_per_m2": 2.85, "rough_electron_barriers_at_the_semiconductors_upper_and_lower_faces_from_the_field_in_its_middle_eV": [2.72, 3.31], "k_mesh": [6, 4, 1], "largest_force_eV_per_angstrom": 0.331, "relaxation_settled": true, "thickest_mixed_layer_angstrom": 0.0, "contact_atoms": 28, "contact_atoms_over_3.6_angstrom_from_the_semiconductors": 18, "structure_from_the_learned_potential": {"lattice_angstrom": [[2.555, 5.11, 0.0], [-7.665, 2.555, 0.0], [1.588, -2.788, 31.317]], "species": ["Hf", "Hf", "Ga", "Ga", "Hf", "Hf", "Hf", "Hf", "N", "B", "N", "N", "N", "N", "B", "B", "B", "B", "B", "B", "B", "N", "N", "N", "N", "N", "N", "N", "B", "B", "B", "B", "B", "B", "B", "N", "N", "N", "N", "N", "N", "N", "B", "B", "B", "B", "B", "B", "B", "N", "N", "N", "N", "N", "N", "N", "B", "B", "B", "B", "B", "B", "B", "N", "N", "N", "N", "N", "N", "N", "B", "B", "B", "B", "B", "B", "B", "N", "N", "N", "N", "N", "N", "N", "B", "B", "B", "B", "B", "B", "B", "N", "N", "N", "N", "N", "N", "N", "B", "B", "B", "B", "B", "B", "B", "N", "N", "N", "N", "N", "N", "N", "B", "B", "B", "B", "B", "B", "B", "N", "N", "N", "N", "N", "N", "N", "B", "B", "B", "B", "B", "B", "B", "N", "N", "N", "N", "N", "N", "N", "B", "B", "B", "B", "B", "B", "B", "N", "N", "N", "N", "Hf", "Hf", "Hf", "Hf", "Ga", "Ga", "Hf", "Hf", "Hf", "Hf", "Ga", "Ga", "Hf", "Hf", "Hf", "Hf", "Ga", "Ga", "Hf", "Hf"], "cartesian_positions_angstrom": [[-4.353, 5.566, -14.064], [-3.741, 1.94, -13.712], [0.623, 2.676, -13.352], [-0.28, 4.899, -12.172], [-5.994, 3.026, -11.757], [-3.06, 4.787, -11.642], [-1.311, 2.299, -11.25], [-5.614, 6.147, -11.1], [-3.572, 6.431, -10.412], [0.082, 4.429, -10.08], [-5.117, 3.999, -10.049], [-0.012, 1.218, -9.971], [-2.534, 3.744, -9.943], [-2.541, 0.94, -9.832], [-3.851, 3.822, -9.165], [-6.384, 3.868, -9.138], [-1.301, 3.838, -9.045], [-3.873, 6.404, -9.013], [-1.206, 1.182, -8.979], [1.21, 3.875, -8.88], [-3.551, 1.219, -8.839], [-3.849, 2.53, -8.187], [-3.837, 5.116, -8.172], [-6.384, 2.554, -8.159], [1.26, 2.553, -8.123], [-1.256, 2.528, -8.116], [-1.315, 5.101, -8.074], [1.309, 5.095, -8.005], [-5.112, 2.544, -7.236], [-5.1, 5.105, -7.229], [-2.528, 2.561, -7.214], [-2.583, 5.112, -7.205], [-0.002, 2.541, -7.202], [-7.627, 2.549, -7.169], [0.01, 5.101, -7.133], [-5.095, 3.825, -6.338], [-2.565, 3.827, -6.324], [-2.56, 6.386, -6.321], [-5.097, 6.372, -6.312], [0.016, 1.275, -6.297], [-2.555, 1.289, -6.301], [-0.003, 3.813, -6.294], [-3.83, 3.822, -5.409], [-6.371, 3.831, -5.41], [1.292, 3.822, -5.398], [-1.268, 1.284, -5.395], [-3.83, 6.374, -5.404], [-3.836, 1.286, -5.403], [-1.282, 3.828, -5.398], [1.279, 5.107, -4.515], [-6.381, 5.103, -4.508], [-6.383, 2.548, -4.514], [-1.28, 5.111, -4.518], [-3.829, 2.552, -4.507], [-3.828, 5.099, -4.508], [-1.284, 2.556, -4.503], [2.558, 5.109, -3.606], [0.001, 2.557, -3.606], [-5.105, 2.556, -3.608], [-5.106, 5.11, -3.604], [-0.0, 5.111, -3.608], [-2.557, 2.556, -3.598], [-2.549, 5.109, -3.606], [0.0, 1.278, -2.71], [0.0, 3.832, -2.71], [-5.11, 3.832, -2.71], [-5.11, 6.387, -2.71], [-2.555, 1.278, -2.71], [-2.555, 3.832, -2.71], [-2.555, 6.387, -2.71], [-3.832, 6.387, -1.807], [-6.387, 3.832, -1.807], [-1.278, 6.387, -1.807], [-3.832, 3.832, -1.807], [1.278, 3.832, -1.807], [-1.278, 1.278, -1.807], [-1.278, 3.832, -1.807], [-6.387, 2.555, -0.903], [-6.387, 5.11, -0.903], [-3.832, 2.555, -0.903], [-3.832, 5.11, -0.903], [1.278, 5.11, -0.903], [-1.278, 2.555, -0.903], [-1.278, 5.11, -0.903], [-2.555, 5.11, 0.0], [-5.11, 2.555, 0.0], [0.0, 5.11, 0.0], [-2.555, 2.555, 0.0], [-5.11, 5.11, 0.0], [0.0, 0.0, 0.0], [0.0, 2.555, 0.0], [-2.555, 6.387, 0.903], [-5.11, 3.832, 0.903], [-2.555, 1.278, 0.903], [-2.555, 3.832, 0.903], [-5.11, 6.387, 0.903], [0.0, 1.278, 0.903], [0.0, 3.832, 0.903], [-1.278, 3.832, 1.807], [-1.278, 6.387, 1.807], [1.278, 3.832, 1.807], [-1.278, 1.278, 1.807], [-3.832, 3.832, 1.807], [-3.832, 6.387, 1.807], [-6.387, 3.832, 1.807], [-1.278, 5.11, 2.71], [-3.832, 2.555, 2.71], [1.278, 5.11, 2.71], [-1.278, 2.555, 2.71], [-3.832, 5.11, 2.71], [-6.387, 2.555, 2.71], [-6.387, 5.11, 2.71], [0.0, 2.551, 3.601], [-0.0, 5.107, 3.611], [-5.105, 5.116, 3.594], [0.001, -0.003, 3.613], [-2.555, 2.55, 3.591], [-2.551, 5.112, 3.601], [-5.116, 2.548, 3.596], [-5.122, 3.833, 4.492], [-2.545, 3.828, 4.499], [-2.561, 6.389, 4.52], [-0.012, 1.282, 4.521], [-5.099, 6.383, 4.527], [-2.561, 1.275, 4.524], [0.016, 3.827, 4.527], [-3.837, 3.826, 5.345], [-1.27, 3.796, 5.381], [-6.396, 3.842, 5.394], [1.312, 3.803, 5.412], [-1.297, 1.286, 5.411], [-3.849, 1.278, 5.419], [-3.824, 6.381, 5.435], [-3.845, 2.553, 6.281], [-3.815, 5.083, 6.286], [-6.38, 5.098, 6.327], [-6.393, 2.559, 6.347], [-1.29, 2.541, 6.35], [-1.273, 5.13, 6.36], [1.3, 5.117, 6.363], [0.014, 4.878, 7.09], [-2.599, 2.899, 7.097], [-2.591, 4.674, 7.13], [0.031, 0.269, 7.158], [-5.087, 2.774, 7.206], [-5.069, 4.89, 7.201], [-0.013, 2.538, 7.268], [-0.082, 3.902, 8.116], [0.113, 1.254, 8.195], [-5.025, 2.021, 8.504], [-5.073, 5.667, 8.501], [-4.071, 3.827, 9.101], [-1.301, 5.47, 9.235], [0.772, 2.813, 9.664], [-4.161, 7.144, 9.715], [-2.011, 2.322, 10.071], [-2.924, 4.829, 11.381], [1.292, 5.38, 11.785], [-3.844, 2.005, 12.22], [-5.666, 4.422, 12.104], [-0.786, 3.399, 12.43], [-4.012, 6.802, 12.653], [0.128, 1.244, 14.058], [-3.156, 4.6, 14.264], [-2.573, 0.998, 14.624], [-5.859, 6.156, 14.74], [-5.244, 2.61, 15.062], [-0.893, 3.346, 15.267], [-1.853, 5.53, 16.655], [-0.046, 1.097, 16.851], [-4.535, 5.297, 17.234]]}, "structure_relaxed_in_r2scan": {"lattice_angstrom": [[2.555, 5.11, 0.0], [-7.665, 2.555, 0.0], [1.661, -2.61, 31.37]], "species": ["Hf", "Hf", "Ga", "Ga", "Hf", "Hf", "Hf", "Hf", "N", "B", "N", "N", "N", "N", "B", "B", "B", "B", "B", "B", "B", "N", "N", "N", "N", "N", "N", "N", "B", "B", "B", "B", "B", "B", "B", "N", "N", "N", "N", "N", "N", "N", "B", "B", "B", "B", "B", "B", "B", "N", "N", "N", "N", "N", "N", "N", "B", "B", "B", "B", "B", "B", "B", "N", "N", "N", "N", "N", "N", "N", "B", "B", "B", "B", "B", "B", "B", "N", "N", "N", "N", "N", "N", "N", "B", "B", "B", "B", "B", "B", "B", "N", "N", "N", "N", "N", "N", "N", "B", "B", "B", "B", "B", "B", "B", "N", "N", "N", "N", "N", "N", "N", "B", "B", "B", "B", "B", "B", "B", "N", "N", "N", "N", "N", "N", "N", "B", "B", "B", "B", "B", "B", "B", "N", "N", "N", "N", "N", "N", "N", "B", "B", "B", "B", "B", "B", "B", "N", "N", "N", "N", "Hf", "Hf", "Hf", "Hf", "Ga", "Ga", "Hf", "Hf", "Hf", "Hf", "Ga", "Ga", "Hf", "Hf", "Hf", "Hf", "Ga", "Ga", "Hf", "Hf"], "cartesian_positions_angstrom": [[-4.302, 5.458, -14.119], [-3.672, 1.841, -13.766], [0.652, 2.597, -13.329], [-0.227, 4.76, -12.197], [-5.898, 3.057, -11.715], [-2.937, 4.869, -11.63], [-1.34, 2.21, -11.241], [-5.589, 6.178, -11.058], [-3.534, 6.454, -10.44], [0.082, 4.453, -10.083], [-5.135, 3.992, -10.022], [-0.02, 1.229, -9.972], [-2.531, 3.761, -9.97], [-2.544, 0.962, -9.832], [-3.849, 3.836, -9.169], [-6.402, 3.87, -9.112], [-1.298, 3.859, -9.082], [-4.068, 6.411, -9.045], [-1.218, 1.21, -8.972], [1.423, 3.882, -8.895], [-3.576, 1.227, -8.864], [-3.856, 2.524, -8.199], [-3.849, 5.105, -8.177], [-6.405, 2.571, -8.156], [1.264, 2.565, -8.118], [-1.263, 2.552, -8.132], [-1.319, 5.109, -8.103], [1.309, 5.119, -8.021], [-5.129, 2.536, -7.267], [-5.106, 5.085, -7.24], [-2.539, 2.574, -7.239], [-2.593, 5.123, -7.244], [0.003, 2.554, -7.227], [-7.638, 2.567, -7.182], [0.014, 5.104, -7.17], [-5.107, 3.815, -6.334], [-2.558, 3.836, -6.334], [-2.558, 6.388, -6.331], [-5.097, 6.376, -6.313], [0.001, 1.284, -6.296], [-2.559, 1.292, -6.32], [-0.003, 3.828, -6.312], [-3.833, 3.826, -5.431], [-6.385, 3.827, -5.42], [1.286, 3.828, -5.416], [-1.279, 1.284, -5.403], [-3.83, 6.384, -5.425], [-3.838, 1.285, -5.419], [-1.276, 3.831, -5.414], [1.28, 5.107, -4.511], [-6.375, 5.107, -4.515], [-6.383, 2.548, -4.512], [-1.28, 5.111, -4.517], [-3.836, 2.558, -4.513], [-3.827, 5.109, -4.52], [-1.281, 2.558, -4.503], [2.559, 5.111, -3.613], [0.008, 2.556, -3.614], [-5.112, 2.555, -3.612], [-5.103, 5.109, -3.615], [0.001, 5.111, -3.614], [-2.559, 2.555, -3.611], [-2.556, 5.109, -3.615], [0.0, 1.278, -2.71], [0.0, 3.832, -2.71], [-5.11, 3.832, -2.71], [-5.11, 6.387, -2.71], [-2.555, 1.278, -2.71], [-2.555, 3.832, -2.71], [-2.555, 6.387, -2.71], [-3.832, 6.387, -1.807], [-6.387, 3.832, -1.807], [-1.278, 6.387, -1.807], [-3.832, 3.832, -1.807], [1.278, 3.832, -1.807], [-1.278, 1.278, -1.807], [-1.278, 3.832, -1.807], [-6.387, 2.555, -0.903], [-6.387, 5.11, -0.903], [-3.832, 2.555, -0.903], [-3.832, 5.11, -0.903], [1.278, 5.11, -0.903], [-1.278, 2.555, -0.903], [-1.278, 5.11, -0.903], [-2.555, 5.11, 0.0], [-5.11, 2.555, 0.0], [0.0, 5.11, 0.0], [-2.555, 2.555, 0.0], [-5.11, 5.11, 0.0], [0.0, 0.0, 0.0], [0.0, 2.555, 0.0], [-2.555, 6.387, 0.903], [-5.11, 3.832, 0.903], [-2.555, 1.278, 0.903], [-2.555, 3.832, 0.903], [-5.11, 6.387, 0.903], [0.0, 1.278, 0.903], [0.0, 3.832, 0.903], [-1.278, 3.832, 1.807], [-1.278, 6.387, 1.807], [1.278, 3.832, 1.807], [-1.278, 1.278, 1.807], [-3.832, 3.832, 1.807], [-3.832, 6.387, 1.807], [-6.387, 3.832, 1.807], [-1.278, 5.11, 2.71], [-3.832, 2.555, 2.71], [1.278, 5.11, 2.71], [-1.278, 2.555, 2.71], [-3.832, 5.11, 2.71], [-6.387, 2.555, 2.71], [-6.387, 5.11, 2.71], [0.0, 2.556, 3.606], [0.002, 5.108, 3.616], [-5.108, 5.111, 3.607], [-0.0, -0.006, 3.616], [-2.556, 2.554, 3.611], [-2.553, 5.112, 3.612], [-5.114, 2.553, 3.613], [-5.12, 3.837, 4.5], [-2.536, 3.834, 4.509], [-2.559, 6.385, 4.525], [-0.005, 1.282, 4.51], [-5.1, 6.382, 4.532], [-2.56, 1.27, 4.527], [0.012, 3.832, 4.528], [-3.836, 3.836, 5.374], [-1.263, 3.814, 5.416], [-6.4, 3.853, 5.4], [1.31, 3.812, 5.428], [-1.287, 1.289, 5.415], [-3.856, 1.279, 5.44], [-3.816, 6.38, 5.461], [-3.846, 2.56, 6.269], [-3.822, 5.087, 6.314], [-6.392, 5.103, 6.321], [-6.389, 2.578, 6.345], [-1.285, 2.542, 6.335], [-1.282, 5.116, 6.371], [1.314, 5.124, 6.352], [0.034, 4.95, 7.108], [-2.598, 2.844, 7.106], [-2.596, 4.659, 7.194], [0.036, 0.243, 7.176], [-5.08, 2.807, 7.196], [-5.095, 4.906, 7.201], [-0.013, 2.564, 7.25], [-0.051, 3.917, 8.1], [0.111, 1.246, 8.206], [-4.995, 2.093, 8.502], [-5.096, 5.712, 8.496], [-4.036, 3.897, 9.143], [-1.245, 5.56, 9.122], [0.718, 2.75, 9.604], [-4.07, 7.078, 9.737], [-2.04, 2.468, 10.192], [-2.842, 4.922, 11.384], [1.37, 5.481, 11.856], [-3.784, 2.033, 12.233], [-5.572, 4.551, 12.158], [-0.683, 3.475, 12.455], [-3.925, 6.912, 12.723], [0.21, 1.316, 14.077], [-3.037, 4.712, 14.299], [-2.471, 1.135, 14.655], [-5.735, 6.214, 14.777], [-5.142, 2.701, 15.091], [-0.777, 3.487, 15.282], [-1.733, 5.61, 16.678], [0.099, 1.276, 16.877], [-4.415, 5.402, 17.264]]}}], "notes_on_the_results": {"notes": ["the search could add or remove atoms at the chemical potentials given, as if from a reservoir, and the interface energy includes what that gained; had the two crystals been their only source, with pure elements left over, the same cells would give 3.26 J/m², or less if those elements reacted in turn"]}, "run_times": ["structure search with the learned potential PET-MAD, 3 runs (171 to 190 atoms): 1,002 to 1,046 s each on 16 vCPUs (AMD EPYC).", "r²SCAN relaxation in our DFT code, 2 runs (171 to 182 atoms): 372 to 386 s each on 16 vCPUs (Intel Xeon).", "r²SCAN single point in our DFT code (182 atoms): 1,125 s on 16 vCPUs (Intel Xeon).", "r²SCAN single point in our DFT code (171 atoms): 413 s on 16 vCPUs (Intel Xeon)."]}